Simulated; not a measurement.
{"formula": "Ni2Ga", "space_group": "P6_3/mmc", "property": "vacancy", "of": {"defect": "Ni vacancy", "site": ["Ni", "2c", "1/3", "2/3", 0.25], "charge": 0}, "method": {"name": "r²SCAN supercell, relaxed in a fixed cell", "program": "dft", "known_error": "In 25 pure metals the vacancy's energy was 0.3 eV from the measured one on average and up to 1.1 eV off; no alloy or metallic compound was checked, and of magnetic compounds only two oxides, whose O vacancies were 0.3 and 0.9 eV too high."}, "notes": ["It is in a supercell of 72 atoms that repeats every 9.4 Å.", "An element's sites are numbered in the order in which the structure lists them.", "The remaining notes are on the crystal's structure and ground state.", "A real form can lie above another if it is made at high pressure or temperature. DFT can also misrank two forms, as r²SCAN puts rutile above anatase, and hcp Co above bcc."], "caution": "Some of these results are doubtful; see the notes after them.", "values": {"formation_energy_with_its_atom_put_in_its_element_eV": -0.07, "the_same_with_no_atom_moved_eV": 0.5, "element_as": "ferromagnetic fcc Ni (space group Fm-3m)", "change_of_net_moment_muB": 0.0}, "structure": {"cell": {"a": 3.998, "c": 4.962}, "sites": [["Ni", "2a", 0, 0, 0], ["Ni", "2c", "1/3", "2/3", 0.25], ["Ga", "2d", "1/3", "2/3", 0.75]], "relaxed_in": "r²SCAN", "starting_structure": "a calculated one from the Materials Project"}, "ground_state": {"method": "r²SCAN", "program": "dft", "energy_above_hull_meV_per_atom": 32, "magnetic_order": "none"}, "notes_on_the_results": {"notes": ["Another defect let the crystal relax to a form that is 6 meV per atom lower, so the crystal may be unstable, though in a metal so small a gain may come from the sampling of k-points.", "Of the sites that DFT relaxed, the cheapest is Ni2. Since its energy is below zero, the perfect crystal would give up some Ni to the element.", "Relaxing moves the nearest atoms: 5 Ga by 0.01 to 0.34 Å inwards; 6 Ni by 0.01 Å outwards. The distances that shorten by 0.4 Å or more, to under 3.6 Å, are 3 Ga–Ga from 4.00 to 3.40 Å.", "A learned potential (PET-OMat) finds the crystal itself ready to distort, which may be its own error, so DFT started from the undistorted crystal. Other minima weren't looked for, and one may be lower. Also relaxed: Ni1, 0.68 eV higher (its largest move is Ni's 0.33 Å and its shortest new contact is Ga–Ga at 2.90 Å). That comparison is only on the relaxation's coarser k-points.", "The remaining notes are on the crystal's structure and ground state.", "The crystal lies 32 meV per atom above another structure of this formula, one built by analogy with a form of Pt₂Ga, in space group Pmma."]}, "run_times": {"this_property": ["The learned potential PET-OMat, relaxations of a supercell with a vacancy (71 atoms, 2 defect positions): 40 s on 16 vCPUs (AMD EPYC).", "r²SCAN relaxation in a fixed cell, 3 runs (3×3×3 k-mesh): from 51 s (71 atoms, 8 steps) to 61 s (71 atoms, 5 steps) on 16 vCPUs (AMD EPYC), summing to 2.8 min.", "r²SCAN single point, 6 runs (71 atoms): from 41 s (3×3×3 k-mesh) to 2.2 min (196 k-points) on 16 vCPUs (AMD EPYC), summing to 7.9 min.", "r²SCAN single point, 2 runs (6 atoms): 7 s (324 k-points) and 16 s (2,352 k-points) on 4 vCPUs (AMD EPYC).", "Together these used 3.1 vCPU-hours.", "Its runs, timed or not, include those on the perfect crystal, but not any shared ones behind its element's energy."]}}